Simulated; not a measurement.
{"formula": "MnWO4", "space_group": "I-4m2", "property": "band gap", "method": {"name": "HSE06, without phonons or spin–orbit coupling", "program": "dft", "known_error": "In our tests on 44 magnetic insulators of 3d metals, HSE06 missed the measured gap, mostly an edge of absorption, by 0.7 eV on average, and was usually too wide."}, "notes": ["Whether the gap is direct is judged in the zone of the magnetic cell, which is twice as large as the crystal's primitive cell and folds its bands.", "HSE06 can hold up moments and open a false gap in a compound that is really a metal, as many with one d electron or a mixed valence are.", "HSE06 with spin–orbit coupling isn't set up here for magnets.", "Spin–orbit coupling, which is left out, may change this gap.", "The remaining notes are on the crystal's structure and ground state.", "r²SCAN+U can choose the wrong magnetic order, or give one to a crystal that really has none."], "caution": "The crystal's structure or ground state is in some doubt; see the notes after the results.", "structure": {"cell": {"a": 3.816, "c": 11.004}, "sites": [["Mn", "2a", 0, 0, 0], ["W", "2c", 0, 0.5, 0.25], ["O", "4e", 0, 0, 0.2393], ["O", "4f", 0, 0.5, 0.0778]], "relaxed_in": "r²SCAN+U (U = 1.7 eV on Mn and 3 eV on W)", "starting_structure": "a calculated one from the Alexandria database"}, "values": {"band_gap_eV": 0.4, "gap_type": "direct", "least_direct_gap_eV": 0.4, "band_gap_with_spin_orbit_eV": null, "sizes_of_the_largest_moments_within_atomic_spheres_μB": {"Mn": 4.16}}, "measured": ["Measured on MnWO4 (P2/c): ordered moment 4.42 μB (for Mn).", "Measured on MnWO4 (wolframite, monoclinic P2/c): ordered moment 4.5 μB (for Mn, 9 K, neutron diffraction)."], "ground_state": {"method": "r²SCAN+U", "program": "dft", "energy_above_hull_meV_per_atom": 123, "band_gap_eV": 0.0, "band_gap_with_spin_orbit_eV": 0.0, "magnetic_order": "antiferromagnetic"}, "notes_on_the_results": {"notes": ["The remaining notes are on the crystal's structure and ground state.", "The crystal lies 123 meV per atom above another structure of this formula, a measured one (COD 9013908) in space group P2/c.", "The crystal comes out as a metal with its U, which suits insulators: a U favours moments, and an order of charges or orbitals that would open a gap can be missed."]}, "run_times": {"this_property": ["HSE06 single point with band energies, 3 runs (12 atoms, 90 k-points, spin-polarised): from 53 s (bands at 4 k-points) to 77 s (bands at 6 k-points) on 16 vCPUs, summing to 3.2 min.", "PBEsol+U single point, 2 runs (12 atoms, 3×3×3 k-mesh, spin-polarised): 5 s each on 4 vCPUs (AMD EPYC).", "PBEsol+U search for the lowest filling of the orbitals (12 atoms, 3×3×3 k-mesh, spin-polarised, light settings): 17 s on 4 vCPUs (AMD EPYC).", "Together these used 54 vCPU-minutes."]}}